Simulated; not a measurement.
{"formula": "P2SeO7", "space_group": "Pa-3", "property": "band gap", "method": {"name": "HSE06, without phonons or spin–orbit coupling, but for the values that name the coupling", "program": "dft", "known_error": "In our tests on crystals other than halides to which it gave 4 to 6 eV, HSE06 missed 14 measured band gaps by 0.4 eV on average, nearly always too narrow, and 28 edges of absorption by as much, either way."}, "notes": ["The change that spin–orbit coupling makes to the gap is from HSE06 made self-consistent with it."], "values": {"band_gap_eV": 4.92, "gap_type": "direct", "valence_top_at": "R", "conduction_bottom_at": "R", "least_direct_gap_eV": 4.92, "band_gap_with_spin_orbit_eV": 4.75, "least_direct_gap_with_spin_orbit_eV": 4.75}, "structure": {"cell": {"a": 8.154}, "sites": [["P", "8c", 0.3876, 0.3876, 0.3876], ["Se", "4a", 0, 0, 0], ["O", "4b", 0.5, 0.5, 0.5], ["O", "24d", 0.0462, 0.7141, 0.3903]], "relaxed_in": "r²SCAN", "starting_structure": "a calculated one from the Open Quantum Materials Database"}, "ground_state": {"method": "r²SCAN", "program": "dft", "energy_above_hull_meV_per_atom": 114, "band_gap_eV": 3.95, "magnetic_order": "none"}, "run_times": {"this_property": ["HSE06 single point with band energies (40 atoms, 3×3×3 k-mesh, bands at 3 k-points): 35 s on 16 vCPUs (AMD EPYC).", "r²SCAN+SOC single point with band energies (40 atoms, 3×3×3 k-mesh, with a search for the band edges over many further k-points): 21 s on 16 vCPUs (AMD EPYC).", "HSE06+SOC single point with band energies (40 atoms, 3×3×3 k-mesh, bands at 1 k-point): 2.3 min on 32 vCPUs (AMD EPYC).", "Together these used 89 vCPU-minutes."]}}